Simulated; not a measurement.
{"formula": "Zr2CBi", "space_group": "R-3m", "property": "Bader charges", "method": {"name": "r²SCAN, with Bader's analysis of the density", "program": "our DFT code", "known_error": "In our tests on over 100 crystals, our DFT code's and VASP's mean charges of an element differed by 0.01 e in the median, and by about 0.3 e at most, in perchlorates, where our DFT code's match a calculation with all the electrons."}, "notes": ["A Bader charge is not an oxidation state: in a salt it's usually smaller, and in an alloy it also counts how the atoms share the space.", "Our own script averages the atoms' charges, and gives any maximum of the density on a bond between two like atoms of a non-metal or metalloid to those atoms.", "Electrons between the atoms, as in an electride, count as an atom's unless the density has a maximum there.", "The values leave out spin–orbit coupling."], "values": {"mean_charges_e": {"Zr": 1.6, "C": -2.26, "Bi": -0.93}, "mean_basin_volumes_Å3": {"Zr": 14.5, "C": 15.7, "Bi": 31.4}}, "structure": {"cell": {"a": 3.481, "c": 21.78}, "sites": [["Zr", "6c", 0, 0, 0.2794], ["C", "3a", 0, 0, 0], ["Bi", "3b", 0, 0, 0.5]], "relaxed_in": "r²SCAN", "starting_structure": "a calculated one from the Alexandria database"}, "ground_state": {"method": "r²SCAN", "program": "our DFT code", "energy_above_hull_meV_per_atom": 48, "magnetic_order": "none"}, "notes_on_the_results": {"notes": ["The remaining notes are on the crystal's structure and ground state.", "Another structure of this formula, one from Alexandria in space group P6_3/mmc, lies 46 meV per atom below the crystal."]}, "run_times": {"this_property": ["Our DFT code, r²SCAN single point with Bader charges (4 atoms, 3,200 k-points): 38 s on 4 vCPUs (Intel Xeon)."]}}